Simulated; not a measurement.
{"formula": "SmCrS3", "space_group": "Pnma", "property": "magnetic ground state among collinear orders", "method": {"name": "r²SCAN", "program": "our DFT code", "known_error": "On insulators without a U in our tests, it told rightly whether a magnet has a net moment or is an antiferromagnet in 124 of 135, missed measured ordered moments by 0.4 μB on average, and gave an order to 9 of 22 that really have none. Its competing phases and elements may have used one too. Put on one zero, their energies agreed within 0.13 meV per atom in nine of ten, but about one magnetic run in fifty ended in another state."}, "notes": ["The moments are spins alone, and a site's is that within a sphere whose radius is about 0.4 of its atom's shortest bond.", "A label such as S2 counts that element's sites, in the structure's order.", "The measured crystal that matches it was made under high pressure, and may be only metastable at normal pressure.", "Sm is calculated as trivalent, with its 4f electrons held in the core, so their moment and levels are left out. Its PAW file is pslibrary's, regenerated with an added f projector that was set by agreement with VASP.", "Sm's empty 4f level may really lie below the conduction band, and narrow the gap."], "caution": "Some of these results are doubtful; see the notes after them.", "values": {"magnetic_order_without_4f_moments": "antiferromagnetic", "kind_of_order_is_decided_in_this_method": true, "net_moment_without_4f_moments_μB_per_formula_unit": 0.0, "site_moments_without_4f_moments_μB": {"Cr": [2.7, -2.7], "S2": [0.04, -0.04], "S3": [0.04, -0.04]}, "list_of_orders": [{"order": "the ground state's order (spins opposed in all of the Cr–Cr pairs at 3.41 Å, all at 5.73 Å and all at 6.46 Å)", "energy_meV_per_magnetic_atom": -4.8}, {"order": "spins opposed in all of the Cr–Cr pairs at 3.41 Å, none at 5.73 Å and half at 6.46 Å", "energy_meV_per_magnetic_atom": -1.5}, {"order": "spins opposed in half of the Cr–Cr pairs at 3.41 Å, half at 5.73 Å and half at 6.46 Å", "energy_meV_per_magnetic_atom": -0.7}, {"order": "spins opposed in none of the Cr–Cr pairs at 3.41 Å, none at 5.73 Å and all at 6.46 Å", "energy_meV_per_magnetic_atom": -0.1}, {"order": "parallel spins", "energy_meV_per_magnetic_atom": 0}]}, "structure": {"cell": {"a": 7.668, "b": 3.749, "c": 13.037}, "sites": [["Sm", "4c", 0.0908, 0.25, 0.1712], ["Cr", "4c", 0.345, 0.25, 0.949], ["S", "4c", 0.1943, 0.25, 0.7894], ["S", "4c", 0.3394, 0.25, 0.5058], ["S", "4c", 0.4833, 0.25, 0.1113]], "relaxed_in": "r²SCAN", "starting_structure": "a calculated one from the Materials Project"}, "ground_state": {"method": "r²SCAN", "program": "our DFT code", "energy_above_hull_meV_per_atom": 0}, "notes_on_the_results": {"notes": ["By their coarse meshes of k-points, the list's energies can be several meV off.", "Spins are opposed in all of the Cr–Cr pairs at 3.31 Å and in none at 3.75 Å. The spins form alternating (011) layers, 1.4 to 2.2 Å apart.", "This is the lowest state found from 11 collinear starts. The list's distances and energies, per Cr, are from rougher runs with fewer k-points, on the structure relaxed from parallel spins. With the two compared states relaxed and with the full k-points, this state lies 20 meV per Cr below parallel spins. The list leaves out further states, from +0.6 up.", "This order ends lower than in the list, after a relaxation that strains the crystal by up to 1.6% and shifts atoms by up to 0.07 Å.", "Without a U, the gap in r²SCAN of a compound with moments on an open d shell can be several times too narrow."]}}